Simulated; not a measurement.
{"formula": "MgZn2CrN4", "space_group": "Pmn2_1", "property": "band gap", "method": {"name": "HSE06, without phonons or spin–orbit coupling, but for the values that name the coupling", "program": "dft", "known_error": "In our tests on eight compounds of Cr, Fe, Co or Ni without moments, HSE06's gap was always wider than the measured one, by 0.5 to 2.3 eV, about as much as it lay above plain r²SCAN's."}, "notes": ["HSE06's band edges were sought on its k-mesh, at points where the ground state's bands lie at or near their edges, and where its own levels pointed to a narrower gap. So a place that symmetry doesn't fix is usually taken from those bands, and is only rough.", "Coordinates of k are in the reciprocal axes of the conventional cell."], "structure": {"cell": {"a": 6.428, "b": 5.511, "c": 5.2}, "sites": [["Mg", "2a", 0, 0.1554, 0], ["Zn", "4b", 0.2466, 0.3306, 0.4927], ["Cr", "2a", 0, 0.8231, 0.4938], ["N", "2a", 0, 0.1247, 0.5963], ["N", "2a", 0, 0.8127, 0.1623], ["N", "4b", 0.223, 0.6769, 0.6069]], "relaxed_in": "r²SCAN", "starting_structure": "a calculated one from the Alexandria database"}, "values": {"band_gap_eV": 2.23, "gap_type": "indirect", "valence_top_at": "zone-boundary point k = (0, 0.5, 0)", "conduction_bottom_at": "zone-boundary point k = (0.5, 0, 0.5)", "least_direct_gap_eV": 2.64, "least_direct_gap_at": "near k = (0.5, 0.33, 0.4)", "band_gap_with_spin_orbit_eV": 2.23}, "ground_state": {"method": "r²SCAN", "program": "dft", "energy_above_hull_meV_per_atom": 0, "band_gap_eV": 1.4, "magnetic_order": "none"}, "notes_on_the_results": {"notes": ["Spin–orbit coupling doesn't change the gap in r²SCAN on this structure, and so is taken not to change HSE06's."]}, "run_times": {"this_property": ["HSE06 single point with band energies (16 atoms, 5×5×5 k-mesh, bands at 9 k-points): 69 s on 16 vCPUs (AMD EPYC).", "r²SCAN+SOC single point with band energies (16 atoms, 48 k-points, with a search for the band edges over many further k-points): 42 s on 16 vCPUs (AMD EPYC).", "Together these used 30 vCPU-minutes.", "Of these, the runs added for a study of the band edges with spin–orbit coupling (methods run: r²SCAN+SOC) used 11 vCPU-minutes.", "A calculation may also rest on runs that weren't added for it."]}}